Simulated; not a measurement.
{"formula": "SrCu2O2", "space_group": "I4_1/amd", "property": "an insulator's quasiparticle gap, as photoemission measures it", "method": {"name": "G₀W₀, starting from the crystal as relaxed in r²SCAN", "program": "dft", "settings": {"start": "PBE"}, "as_run": ["G₀W₀ from PBE, by the DFT code, on the structure that r²SCAN relaxed in the DFT code, with the screening's full dependence on frequency and without spin–orbit coupling or phonons."], "by_quantity": ["band gap, least direct gap: G₀W₀ from PBE"], "in_general": "One step of many-body perturbation theory corrects a starting functional's band edges for screened exchange and correlation. Excitons, phonons and spin–orbit coupling, which usually lower absorption edges, are left out. Started from r²SCAN it averaged 0.1 eV above 24 simple solids' measured gaps, and started from HSE06 0.3, scattering by 0.2. Those tests extrapolated the basis, where this calculation takes the DFT code's correction for it, and their errors needn't hold where compact d or f levels form a band edge. The DFT code calculates the quasiparticle levels. Our own scripts extrapolate them in k-points, apply the DFT code's correction for the incomplete basis, interpolate the corrections onto the crystal's denser bands, and for heavy atoms may estimate spin–orbit coupling from its effect in r²SCAN.", "caveats": ["One step of GW depends on its start. From PBE it usually leaves gaps too narrow, most with shallow filled d levels, or where it more than doubles PBE's gap."]}, "notes": ["G₀W₀ from PBE, by the DFT code, on the structure that r²SCAN relaxed in the DFT code, with the screening's full dependence on frequency and without spin–orbit coupling or phonons."], "caution": "Some of these results are doubtful; see the notes after them.", "values": {"band_gap_by_G₀W₀_from_PBE_in_eV": 3.19, "least_direct_gap_by_G₀W₀_from_PBE_in_eV": 3.19, "excess_of_the_least_direct_gap_over_the_band_gap_by_G₀W₀_from_PBE_in_eV": 0}, "structure": {"origin_choice": 2, "cell": {"a": 5.459, "c": 9.795}, "sites": [["Sr", "4a", 0, 0.75, 0.125], ["Cu", "8d", 0, 0, 0.5], ["O", "8e", 0, 0.25, 0.1251]], "relaxed_in": "r²SCAN", "starting_structure": "a calculated one from the Materials Project"}, "notes_on_the_results": {"notes": ["Band gap by G₀W₀: 3.19 eV, direct, at Γ.", "In PBE, G₀W₀'s two edge states lie 1.90 eV apart. That is 0.06 eV more than PBE's gap, so they aren't both PBE's own band edges. With bare exact exchange in place of PBE's exchange and correlation they would lie 11.8 eV apart, so screening takes back 8.6 eV. The quasiparticles' weights Z are 0.68 at the top and 0.72 at the bottom.", "Convergence: 32 k-points, with the screening and the empty bands cut off at 100 eV, give an unconverged 3.05 eV between the final edge states. Extrapolating the mesh, from 16 and 32 points, changes that by +0.02 eV. The DFT code's own correction for the incomplete basis, taken from two further runs on that finer mesh, one without it and one with it and with the program's own choice of bands and screening cutoff, changes those states' separation by +0.11 eV. The numerical error is about ±0.25 eV, mostly from the basis. That error's share from the basis isn't measured for this crystal, but is taken as 40% of the correction, and at least 0.25 eV.", "The compact d levels of Cu converge very slowly with the basis in GW, so where they form a band edge, the gap rests on the DFT code's correction for that basis, and may be off by a few tenths of an eV. Spin–orbit coupling narrows r²SCAN's gap by 0.04 eV."], "on_the_method": {"caveats": ["The compact d levels of Cu converge very slowly with the basis in GW, so where they form a band edge, the gap rests on the DFT code's correction for that basis, and may be off by a few tenths of an eV.", "The numerical error is about ±0.25 eV, mostly from the basis. That error's share from the basis isn't measured for this crystal, but is taken as 40% of the correction, and at least 0.25 eV."], "uncertainty_of_the_calculation": {"band gap": "0.25 eV"}}}, "run_times": {"this_calculation": ["G₀W₀@PBE quasiparticle energies with their ground state, 2 runs (10 atoms, 391 bands, 100 eV screening cutoff): 46 s (16 k-points) and 2.6 min (32 k-points) on 4 vCPUs (AMD EPYC).", "G₀W₀@PBE quasiparticle energies without the basis correction, with their ground state (10 atoms, 32 k-points, 391 bands, 100 eV screening cutoff): 49 s on 4 vCPUs (Intel Xeon).", "G₀W₀@PBE quasiparticle energies with the basis correction, with their ground state (10 atoms, 32 k-points, 280 bands, 101 eV screening cutoff): 49 s on 4 vCPUs (Intel Xeon).", "r²SCAN single point with band energies (10 atoms, 75 k-points, bands at 4 k-points): 10 s on 4 vCPUs (AMD EPYC).", "r²SCAN+SOC single point with band energies (10 atoms, 75 k-points, with a search for the band edges over many further k-points): 8 s on 16 vCPUs (AMD EPYC).", "Together these used 23 vCPU-minutes."]}}